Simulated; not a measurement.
{"formula": "MgZnSeS", "space_group": "P3m1", "property": "infrared spectrum", "method": {"name": "r²SCAN, from the harmonic vibrations at Γ and the Born charges", "program": "dft", "known_error": "In our tests of r²SCAN on 200 measured infrared and Raman lines of 41 crystals, half of the frequencies were within 1.6% and nine in ten within 7%, soft ones worst, but no intensity was compared with a measurement."}, "notes": ["By symmetry, the optical modes are 3A1 + 3E, seen in both Raman and infrared spectra.", "Only a few kinds of bond are examined in naming a mode's motion, so it may also stretch others.", "The lines are at their harmonic, transverse frequencies. Stability away from Γ wasn't calculated. Intensities are areas, averaged over directions and for a mole of the formula as it's written. A relative one has the largest as 100. Brackets give the direction of the field that is absorbed. Only the main shares of the kinetic energy are given.", "The remaining notes are on the crystal's structure and ground state.", "The gap in r²SCAN is typically 20 to 30% too narrow, by our tests."], "caution": "Some of these results are doubtful; see the notes after them.", "structure": {"cell": {"a": 3.995, "c": 6.586}, "sites": [["Mg", "1a", 0, 0, 0], ["Zn", "1b", "1/3", "2/3", 0.4793], ["Se", "1b", "1/3", "2/3", 0.8512], ["S", "1a", 0, 0, 0.3727]], "relaxed_in": "r²SCAN", "starting_structure": "a calculated one from the Open Quantum Materials Database"}, "values": {"infrared_active_lines": 6, "strongest_line_cm-1": 226, "its_intensity_km_per_mol": 396, "total_intensity_km_per_mol": 1163, "highest_polar_longitudinal_frequency_cm-1": 396, "lines": [{"frequency_cm-1": 62, "symmetry": "E (⊥ c)", "relative_intensity": 0, "raman_active": true, "kinetic_energy": "Zn 40%, Se 37%"}, {"frequency_cm-1": 202, "symmetry": "A1 (∥ c)", "relative_intensity": 29, "raman_active": true, "kinetic_energy": "Zn 66%, Se 27%", "motion": "stretches Zn–Se"}, {"frequency_cm-1": 226, "symmetry": "E (⊥ c)", "relative_intensity": 100, "raman_active": true, "kinetic_energy": "S 72%, Zn 28%", "motion": "stretches Zn–S"}, {"frequency_cm-1": 238, "symmetry": "A1 (∥ c)", "relative_intensity": 1, "raman_active": true, "kinetic_energy": "S 45%, Se 34%, Mg 21%"}, {"frequency_cm-1": 305, "symmetry": "E (⊥ c)", "relative_intensity": 91, "raman_active": true, "kinetic_energy": "Mg 77%, Se 23%"}, {"frequency_cm-1": 346, "symmetry": "A1 (∥ c)", "relative_intensity": 73, "raman_active": true, "kinetic_energy": "Mg 65%, S 34%"}]}, "ground_state": {"method": "r²SCAN", "program": "dft", "energy_above_hull_meV_per_atom": 86, "magnetic_order": "none"}, "notes_on_the_results": {"notes": ["The second strongest line, at 305 cm⁻¹, is 91% as strong as the strongest, so a small error could make them change places.", "The Born charges, as means over directions and each element's atoms, are 1.88 for Mg, 2.08 for Zn, −1.82 for Se and −2.14 for S."]}, "run_times": {"this_property": ["r²SCAN DFPT Γ-point phonons, permittivity and Born charges with their ground state (4 atoms, 196 k-points, further k-points of its own for the field's response): 20 s on 4 vCPUs (AMD EPYC)."]}}